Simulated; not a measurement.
{"material": "amorphous SiO₂/largely crystalline HfO₂ with an oxide layer of 50% Ce and 50% Mg", "family": "dipole layers between amorphous silica and largely crystalline hafnia", "design": {"dopant": "Ce", "codopant": "Mg", "share": 50}, "added_cations_1e14_per_cm2": {"Ce": 3.63, "Mg": 3.63}, "method": "Learned potentials made this structure. NEP89 quenched the two films, and PET-MAD relaxed them, and then, with every mass set to 25 u, melted the middle of the stack at 5000 K, held it at 3200 K for 4.5 ps, cooled it to 1400 K in 9 ps and then to 100 K, and relaxed it. r²SCAN at 500 eV (PAW, Γ point, dipole correction) then relaxed it for up to 12 steps, towards 0.12 eV/Å. Atoms tagged 0 stayed where the potentials put them, and those tagged 2 moved as one body. The undoped stacks' and crystalline oxides' values were calculated beforehand in the DFT code, with the same PAW files. A threshold shift is the vacuum step of a blank, which is the same stack with a layer of HfO₂, less this stack's.", "check_against_measurements": "This method missed its check: for six elements, differences between mean shifts were 0.32 V off, where 0.25 was allowed and predicting no change gives 0.44. That supports a large change's direction, and not its size. The other quantities are unchecked. No measured shift was compared for Ce.", "limits": "There is no silicon channel, gate metal or fixed charge, and the layer was put at the interface by hand. The potentials have no explicit long-range electrostatics. PET-MAD's energies favour large dipoles more than r²SCAN's do, so it probably exaggerates differences between layers. The slab's free faces can set its gap. The melt's height is fixed by an assumed volume for each oxide, which the added thickness mostly repeats.", "note": "This is one small glass. Its step scatters from glass to glass by 0.6 to 1.2 V, depending on the layer, so only the mean of many is a prediction. A state's shares are as the DFT code divides it among the atoms, and another division would give other shares.", "zero_of_the_shifts": "The blank only adds HfO₂ to HfO₂, which should shift nothing, yet its vacuum step lies 0.26 ± 0.05 V from that of the stack with no layer, for an unknown cause. So the zero of these shifts is unsure by about that much, and those from the blank were mostly more negative than the measured ones.", "threshold_shift_of_all_cells_V": {"mean": -0.422, "standard_error": 0.064, "cells": 125, "mean_from_the_stack_with_no_layer": -0.147}, "r2SCAN": {"vacuum_step_hafnia_less_silica_eV": -1.249, "slab_gap_eV": 1.642, "highest_filled_state_shares": {"Si": 0.0, "O": 0.93, "Hf": 0.04, "Ce": 0.01, "Mg": 0.02}, "lowest_empty_state_shares": {"Si": 0.0, "O": 0.04, "Hf": 0.0, "Ce": 0.96, "Mg": 0.0}, "threshold_shift_V": -0.124, "largest_force_left_eV_per_angstrom": 0.138, "dopants": {"Ce": {"effective_coordination_number": 5.22, "oxygen_bond_angstrom": 2.231, "share_of_its_oxygens_on_Si": 0.45, "share_of_its_oxygens_on_Hf": 0.45}, "Mg": {"effective_coordination_number": 3.86, "oxygen_bond_angstrom": 2.005, "share_of_its_oxygens_on_Si": 0.23, "share_of_its_oxygens_on_Hf": 0.62}}, "Si_O_Si_bridges": 43, "oxygens_on_one_Si": 10, "O_O_bonds": 0}, "structure_from_the_learned_potentials": {"cell_angstrom": [10.5, 10.5, 29.0], "elements": "Si Si Si O Si O Si O O O O Si Si Si Si O O Si O Si Si O O Si O Si O O Si O O Si O Si O Si Si O Si Si Si O O O O O O O O Si O O O O Si O O O O O O O O O O O O O O O O O O Hf Hf O O O O O O O O O Hf O O O O O O O O Hf O O O Hf O Hf O O Hf O Hf Hf Hf O O O Hf O O Hf Hf O O Hf O O Hf Hf O O O Hf Hf O O Hf Hf O Hf O O O O Hf Hf O O Hf O O O O O Ce Ce Mg O Ce O O O O Mg O O O O Mg Ce Mg", "tags": "10111100011101110101110110100110100001000111000001010100100100000101011121111211211122212221211122121122112222222211222211212111121121211212122111111111111111111111", "positions_angstrom": [[3.83, 5.842, 11.199], [4.583, 10.281, 6.309], [5.908, 7.928, 11.135], [0.777, 1.061, 10.976], [2.354, 1.247, 11.254], [10.232, 5.266, 16.215], [7.96, 3.932, 8.695], [3.571, 0.845, 5.551], [2.392, 4.998, 7.813], [6.942, 7.056, 17.931], [5.974, 7.024, 9.809], [8.96, 8.629, 12.027], [2.43, 1.911, 6.068], [9.113, 4.098, 16.145], [4.624, 2.99, 10.696], [3.054, 0.528, 9.971], [4.439, 0.126, 7.912], [10.154, 3.495, 13.304], [9.932, 1.533, 7.567], [8.396, 4.978, 11.457], [9.731, 1.006, 11.398], [4.784, 4.605, 10.774], [4.771, 2.489, 9.09], [2.579, 4.633, 13.667], [3.029, 2.731, 11.139], [3.667, 1.329, 8.714], [4.77, 7.001, 11.993], [2.744, 3.464, 5.64], [8.448, 7.494, 6.866], [8.724, 6.221, 10.414], [9.605, 2.228, 12.447], [3.612, 7.319, 6.596], [2.677, 5.386, 12.215], [7.721, 10.218, 6.127], [0.664, 5.128, 5.947], [2.115, 6.365, 8.644], [6.062, 6.389, 8.334], [8.093, 10.364, 14.972], [2.249, 4.91, 6.188], [8.604, 1.15, 8.421], [9.87, 1.815, 5.964], [9.438, 3.239, 17.587], [2.716, 0.523, 12.635], [9.849, 8.429, 10.66], [9.361, 3.34, 5.626], [0.924, 1.578, 5.499], [7.606, 2.42, 8.236], [9.434, 7.773, 8.144], [8.337, 8.736, 5.825], [9.788, 7.182, 9.629], [4.711, 6.505, 7.474], [5.188, 9.359, 11.112], [7.852, 10.403, 7.74], [5.655, 2.224, 11.641], [9.651, 4.77, 6.37], [9.295, 4.494, 7.942], [0.678, 6.406, 9.371], [6.132, 10.405, 5.782], [3.072, 6.178, 5.54], [8.177, 3.827, 10.308], [4.128, 8.732, 6.01], [7.008, 7.414, 7.56], [8.808, 6.131, 6.035], [6.715, 4.896, 8.324], [2.352, 7.602, 7.606], [9.744, 4.775, 12.38], [8.712, 0.802, 5.384], [2.91, 8.721, 15.089], [2.51, 1.845, 7.695], [8.89, 0.992, 10.0], [3.168, 6.488, 9.882], [1.242, 3.66, 13.616], [8.667, 1.69, 23.543], [3.124, 6.92, 19.482], [8.31, 10.471, 19.422], [2.024, 5.217, 19.693], [6.895, 10.383, 17.788], [8.636, 3.441, 21.588], [5.535, 8.668, 16.144], [3.977, 3.832, 13.885], [0.982, 8.676, 23.616], [7.219, 8.754, 19.709], [4.529, 3.366, 17.969], [5.25, 5.616, 15.55], [4.791, 5.178, 22.072], [8.67, 8.682, 23.552], [8.634, 10.43, 21.596], [1.726, 10.316, 17.968], [5.911, 3.432, 21.776], [3.421, 1.683, 23.554], [8.64, 6.94, 21.587], [4.515, 1.633, 19.946], [0.666, 6.935, 21.787], [3.112, 3.463, 19.454], [4.504, 8.667, 19.921], [1.701, 6.956, 17.845], [3.422, 8.674, 23.543], [7.38, 6.932, 23.169], [1.57, 3.501, 17.938], [10.047, 5.186, 22.074], [1.725, 8.122, 12.804], [2.401, 5.85, 14.753], [7.375, 3.436, 23.169], [3.388, 6.912, 21.594], [8.281, 6.977, 19.487], [3.079, 10.407, 19.532], [10.047, 8.681, 22.085], [3.381, 10.435, 21.598], [3.382, 3.423, 21.589], [3.42, 5.169, 23.549], [10.047, 1.684, 22.081], [0.98, 1.684, 23.611], [0.977, 5.184, 23.606], [7.378, 10.434, 23.177], [5.717, 8.7, 18.19], [7.224, 1.89, 19.281], [0.659, 3.434, 21.79], [2.132, 10.43, 23.186], [6.231, 8.679, 23.6], [0.66, 10.431, 21.803], [8.543, 3.406, 19.517], [6.288, 10.397, 15.432], [6.226, 5.183, 23.598], [9.779, 1.714, 19.875], [8.667, 5.19, 23.539], [0.568, 5.317, 18.164], [5.568, 1.561, 18.08], [2.021, 1.682, 19.596], [9.641, 10.423, 17.944], [2.13, 6.926, 23.179], [0.471, 8.635, 18.302], [1.952, 8.624, 19.768], [4.79, 1.683, 22.078], [9.723, 8.771, 19.958], [6.228, 1.689, 23.602], [0.706, 1.201, 16.098], [9.695, 6.992, 18.143], [4.798, 8.678, 22.076], [0.609, 1.667, 18.036], [5.906, 10.433, 21.792], [4.322, 7.04, 17.83], [2.131, 3.43, 23.177], [5.912, 6.928, 21.778], [7.349, 5.024, 19.388], [5.82, 1.766, 16.079], [7.374, 8.22, 11.786], [7.518, 4.399, 16.25], [6.039, 4.159, 14.282], [0.753, 7.373, 14.53], [9.672, 10.457, 15.919], [4.348, 10.434, 17.95], [3.531, 9.096, 12.995], [5.362, 10.27, 13.673], [7.186, 5.002, 12.549], [0.365, 8.848, 16.104], [9.862, 5.052, 19.865], [4.059, 7.247, 15.839], [4.531, 5.236, 19.888], [9.051, 10.261, 12.202], [9.511, 7.85, 13.314], [9.288, 3.366, 14.692], [6.024, 0.408, 11.974], [5.798, 5.244, 17.772], [1.964, 10.167, 16.028]]}, "structure_after_r2SCAN": {"cell_angstrom": [10.5, 10.5, 29.0], "elements": "Si Si Si O Si O Si O O O O Si Si Si Si O O Si O Si Si O O Si O Si O O Si O O Si O Si O Si Si O Si Si Si O O O O O O O O Si O O O O Si O O O O O O O O O O O O O O O O O O Hf Hf O O O O O O O O O Hf O O O O O O O O Hf O O O Hf O Hf O O Hf O Hf Hf Hf O O O Hf O O Hf Hf O O Hf O O Hf Hf O O O Hf Hf O O Hf Hf O Hf O O O O Hf Hf O O Hf O O O O O Ce Ce Mg O Ce O O O O Mg O O O O Mg Ce Mg", "tags": "10111100011101110101110110100110100001000111000001010100100100000101011121111211211122212221211122121122112222222211222211212111121121211212122111111111111111111111", "positions_angstrom": [[3.895, 6.01, 11.146], [4.583, 10.281, 6.309], [6.0, 8.07, 11.007], [0.757, 1.378, 10.568], [2.246, 1.499, 11.182], [10.154, 5.673, 15.598], [7.96, 3.932, 8.695], [3.571, 0.845, 5.551], [2.392, 4.998, 7.813], [6.955, 7.508, 17.317], [6.032, 7.013, 9.807], [9.073, 8.715, 11.915], [2.43, 1.911, 6.068], [9.053, 4.494, 15.671], [4.618, 3.133, 10.635], [3.115, 0.612, 10.083], [4.439, 0.126, 7.912], [10.204, 3.626, 13.099], [9.932, 1.533, 7.567], [8.416, 5.052, 11.338], [9.837, 1.086, 11.27], [4.81, 4.746, 10.698], [4.771, 2.489, 9.09], [2.599, 4.788, 13.599], [3.016, 2.92, 11.05], [3.667, 1.329, 8.714], [4.814, 7.217, 11.905], [2.744, 3.464, 5.64], [8.448, 7.494, 6.866], [8.665, 6.275, 10.283], [9.737, 2.279, 12.341], [3.612, 7.319, 6.596], [2.756, 5.542, 12.157], [7.721, 10.218, 6.127], [0.664, 5.128, 5.947], [2.115, 6.365, 8.644], [6.062, 6.389, 8.334], [7.936, 10.787, 14.234], [2.249, 4.91, 6.188], [8.604, 1.15, 8.421], [9.87, 1.815, 5.964], [9.501, 3.683, 17.059], [2.279, 0.793, 12.624], [9.93, 8.433, 10.562], [9.361, 3.34, 5.626], [0.924, 1.578, 5.499], [7.606, 2.42, 8.236], [9.434, 7.773, 8.144], [8.337, 8.736, 5.825], [9.818, 7.171, 9.582], [4.711, 6.505, 7.474], [5.3, 9.483, 10.752], [7.852, 10.403, 7.74], [5.672, 2.424, 11.601], [9.651, 4.77, 6.37], [9.295, 4.494, 7.942], [0.679, 6.344, 9.356], [6.132, 10.405, 5.782], [3.072, 6.178, 5.54], [8.196, 3.821, 10.289], [4.128, 8.732, 6.01], [7.008, 7.414, 7.56], [8.808, 6.131, 6.035], [6.715, 4.896, 8.324], [2.352, 7.602, 7.606], [9.827, 4.865, 12.13], [8.712, 0.802, 5.384], [2.877, 9.003, 14.518], [2.51, 1.845, 7.695], [8.784, 0.95, 10.023], [3.19, 6.615, 9.839], [1.242, 3.867, 13.513], [8.651, 2.163, 22.871], [3.087, 7.413, 18.822], [8.327, 10.94, 18.755], [2.008, 5.698, 19.03], [6.893, 10.837, 17.1], [8.62, 3.913, 20.917], [5.566, 9.0, 15.529], [3.902, 3.864, 13.8], [0.966, 9.149, 22.945], [7.226, 9.234, 19.062], [4.523, 3.795, 17.306], [5.266, 5.883, 15.029], [4.775, 5.651, 21.401], [8.654, 9.155, 22.881], [8.618, 10.902, 20.925], [1.766, 10.799, 17.211], [5.895, 3.904, 21.105], [3.405, 2.155, 22.883], [8.624, 7.413, 20.916], [4.515, 2.088, 19.268], [0.65, 7.407, 21.116], [3.093, 3.918, 18.779], [4.486, 9.145, 19.257], [1.677, 7.434, 17.137], [3.406, 9.146, 22.871], [7.364, 7.404, 22.498], [1.592, 3.968, 17.27], [10.031, 5.659, 21.402], [1.724, 8.192, 12.352], [2.462, 6.036, 14.642], [7.359, 3.908, 22.497], [3.372, 7.384, 20.923], [8.306, 7.448, 18.821], [3.081, 10.873, 18.828], [10.031, 9.154, 21.414], [3.365, 10.908, 20.926], [3.366, 3.895, 20.918], [3.404, 5.642, 22.877], [10.031, 2.156, 21.41], [0.964, 2.157, 22.94], [0.961, 5.657, 22.935], [7.362, 10.906, 22.505], [5.735, 9.134, 17.564], [7.221, 2.36, 18.609], [0.643, 3.906, 21.119], [2.116, 10.902, 22.515], [6.215, 9.152, 22.929], [0.644, 10.904, 21.131], [8.519, 3.879, 18.897], [6.185, 10.768, 14.868], [6.21, 5.655, 22.927], [9.767, 2.159, 19.226], [8.651, 5.663, 22.868], [0.576, 5.777, 17.536], [5.571, 2.025, 17.45], [2.015, 2.131, 18.919], [9.626, 10.907, 17.245], [2.114, 7.398, 22.508], [0.466, 9.144, 17.592], [1.933, 9.119, 19.069], [4.774, 2.156, 21.407], [9.728, 9.27, 19.267], [6.212, 2.161, 22.93], [0.601, 1.689, 15.406], [9.709, 7.474, 17.459], [4.782, 9.15, 21.405], [0.604, 2.117, 17.349], [5.89, 10.905, 21.121], [4.32, 7.495, 17.224], [2.115, 3.902, 22.506], [5.896, 7.401, 21.106], [7.343, 5.5, 18.815], [5.86, 2.249, 15.404], [7.447, 8.483, 11.654], [7.474, 4.733, 15.898], [5.996, 4.175, 14.008], [0.847, 7.599, 14.25], [9.569, 10.932, 15.17], [4.384, 10.902, 17.25], [3.389, 9.368, 12.394], [5.122, 10.565, 13.196], [7.218, 5.138, 12.403], [0.324, 9.365, 15.427], [9.855, 5.542, 19.205], [4.112, 7.562, 15.229], [4.5, 5.681, 19.228], [9.494, 10.278, 12.145], [9.5, 7.836, 13.169], [9.154, 3.582, 14.348], [6.1, 0.564, 11.596], [5.76, 5.708, 17.232], [1.9, 10.69, 15.17]]}, "run_times": ["melt and quench of 2 cells with the learned potential PET-MAD, 64 runs (164 atoms): 2,116 to 5,305 s each on 4 vCPUs (AMD EPYC, Intel Xeon).", "r²SCAN relaxation, 128 runs (164 atoms): 418 to 20,547 s each on 16 vCPUs (AMD EPYC, Intel Xeon).", "HSE06 single point, 4 runs (164 atoms): 503 to 865 s each on 16 vCPUs (AMD EPYC, Intel Xeon)."]}